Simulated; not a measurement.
{"series": "Responses to fields and strains: Al0.75Sc0.25N with 4 X on cation sites, in a cell of 48 formula units, as a film at -1% strain", "what_changes": "the element X", "about": "These values are gathered from the members' own records, and the series may have further members that aren't given here. A pair of members is compared in the methods that have both. The methods disagree on it if two put it in opposite orders, each by more than any stated margin, and it's otherwise too close to tell if one is within that margin. Signs are counted likewise. A percentage is null where the mean size is within the margin. Agreement between methods doesn't show that they're right.", "quantities": [{"quantity": "the wurtzite phase's static permittivity along c", "methods_and_checks": ["DFT, for one domain at 0 K, from structures that the learned potential PET-MAD proposed. Each functional has its own relaxations. Against measurements, the static permittivity of stress-free cells in r²SCAN+rVV10 had errors of −35 to +15% (9 values) in AlN and its alloys."], "members": [{"member": "B", "r²SCAN+rVV10": 11.69, "r²SCAN": 11.72, "PBEsol": 12.51, "LDA": 12.29}, {"member": "Y", "r²SCAN+rVV10": 12.67, "r²SCAN": 12.71, "PBEsol": 13.53, "LDA": 13.31}, {"member": "La", "r²SCAN+rVV10": 14.28, "r²SCAN": 14.31, "PBEsol": 15.23, "LDA": 15.06}, {"member": "Ga", "r²SCAN+rVV10": 11.44, "r²SCAN": 11.47, "PBEsol": 12.16, "LDA": 11.91}], "agreement": {"margin": 0.05, "all methods": {"on_each_member's_sign": {"agree": 4, "disagree": 0}, "on_each_pair's_order": {"agree": 6, "disagree": 0}}, "r²SCAN against r²SCAN+rVV10": {"on_each_member's_sign": {"agree": 4, "disagree": 0}, "on_each_pair's_order": {"agree": 6, "disagree": 0}, "mean_difference": 0.0325, "mean_absolute_difference_as_percent_of_the_mean_size": 0.3, "mean_absolute_difference_in_changes_between_members_as_percent_of_their_mean_size": 0.3}, "PBEsol against r²SCAN+rVV10": {"on_each_member's_sign": {"agree": 4, "disagree": 0}, "on_each_pair's_order": {"agree": 6, "disagree": 0}, "mean_difference": 0.838, "mean_absolute_difference_as_percent_of_the_mean_size": 6.7, "mean_absolute_difference_in_changes_between_members_as_percent_of_their_mean_size": 7.7}, "LDA against r²SCAN+rVV10": {"on_each_member's_sign": {"agree": 4, "disagree": 0}, "on_each_pair's_order": {"agree": 6, "disagree": 0}, "mean_difference": 0.623, "mean_absolute_difference_as_percent_of_the_mean_size": 5.0, "mean_absolute_difference_in_changes_between_members_as_percent_of_their_mean_size": 10.2}}}, {"quantity": "the wurtzite phase's e33, in C/m²", "methods_and_checks": ["DFT, for one domain at 0 K, from structures that the learned potential PET-MAD proposed. Each functional has its own relaxations. Against measurements, the constants e of stress-free cells in r²SCAN+rVV10 had errors of −13 to +24% (14 values) in AlN and its alloys."], "members": [{"member": "B", "r²SCAN+rVV10": 1.96, "r²SCAN": 1.88, "PBEsol": 2.08, "LDA": 2.22}, {"member": "Y", "r²SCAN+rVV10": 2.12, "r²SCAN": 2.05, "PBEsol": 2.24, "LDA": 2.36}, {"member": "La", "r²SCAN+rVV10": 2.08, "r²SCAN": 2.01, "PBEsol": 2.23, "LDA": 2.33}, {"member": "Ga", "r²SCAN+rVV10": 1.83, "r²SCAN": 1.76, "PBEsol": 1.89, "LDA": 2.0}], "agreement": {"margin": 0.015, "all methods": {"on_each_member's_sign": {"agree": 4, "disagree": 0}, "on_each_pair's_order": {"agree": 5, "disagree": 0, "too_close_to_tell": 1}}, "r²SCAN against r²SCAN+rVV10": {"on_each_member's_sign": {"agree": 4, "disagree": 0}, "on_each_pair's_order": {"agree": 6, "disagree": 0}, "mean_difference": -0.0725, "mean_absolute_difference_as_percent_of_the_mean_size": 3.6, "mean_absolute_difference_in_changes_between_members_as_percent_of_their_mean_size": 3.0}, "PBEsol against r²SCAN+rVV10": {"on_each_member's_sign": {"agree": 4, "disagree": 0}, "on_each_pair's_order": {"agree": 5, "disagree": 0, "too_close_to_tell": 1}, "mean_difference": 0.112, "mean_absolute_difference_as_percent_of_the_mean_size": 5.6, "mean_absolute_difference_in_changes_between_members_as_percent_of_their_mean_size": 27.3}, "LDA against r²SCAN+rVV10": {"on_each_member's_sign": {"agree": 4, "disagree": 0}, "on_each_pair's_order": {"agree": 6, "disagree": 0}, "mean_difference": 0.23, "mean_absolute_difference_as_percent_of_the_mean_size": 11.5, "mean_absolute_difference_in_changes_between_members_as_percent_of_their_mean_size": 28.3}}}, {"quantity": "the wurtzite phase's d33 with its plane clamped, in pm/V", "methods_and_checks": ["DFT, for one domain at 0 K, from structures that the learned potential PET-MAD proposed. Each functional has its own relaxations. Against measurements, the constants d of stress-free cells in r²SCAN+rVV10 had errors of −22 to +28% (9 values) in AlN and its alloys."], "members": [{"member": "B", "r²SCAN+rVV10": 7.3, "r²SCAN": 6.91, "PBEsol": 8.52, "LDA": 8.9}, {"member": "Y", "r²SCAN+rVV10": 8.72, "r²SCAN": 8.4, "PBEsol": 10.19, "LDA": 10.37}, {"member": "La", "r²SCAN+rVV10": 8.36, "r²SCAN": 8.15, "PBEsol": 9.91, "LDA": 9.89}, {"member": "Ga", "r²SCAN+rVV10": 6.52, "r²SCAN": 6.24, "PBEsol": 7.32, "LDA": 7.49}], "agreement": {"margin": 0.05, "all methods": {"on_each_member's_sign": {"agree": 4, "disagree": 0}, "on_each_pair's_order": {"agree": 6, "disagree": 0}}, "r²SCAN against r²SCAN+rVV10": {"on_each_member's_sign": {"agree": 4, "disagree": 0}, "on_each_pair's_order": {"agree": 6, "disagree": 0}, "mean_difference": -0.3, "mean_absolute_difference_as_percent_of_the_mean_size": 3.9, "mean_absolute_difference_in_changes_between_members_as_percent_of_their_mean_size": 7.6}, "PBEsol against r²SCAN+rVV10": {"on_each_member's_sign": {"agree": 4, "disagree": 0}, "on_each_pair's_order": {"agree": 6, "disagree": 0}, "mean_difference": 1.26, "mean_absolute_difference_as_percent_of_the_mean_size": 16.3, "mean_absolute_difference_in_changes_between_members_as_percent_of_their_mean_size": 32.6}, "LDA against r²SCAN+rVV10": {"on_each_member's_sign": {"agree": 4, "disagree": 0}, "on_each_pair's_order": {"agree": 6, "disagree": 0}, "mean_difference": 1.44, "mean_absolute_difference_as_percent_of_the_mean_size": 18.6, "mean_absolute_difference_in_changes_between_members_as_percent_of_their_mean_size": 27.5}}}, {"quantity": "the wurtzite phase's thickness coupling kt², in %", "methods_and_checks": ["DFT, for one domain at 0 K, from structures that the learned potential PET-MAD proposed. Each functional has its own relaxations. Against measurements, the coupling of stress-free cells in r²SCAN+rVV10 had errors of −4 to +94% (7 values) in AlN and its alloys."], "members": [{"member": "B", "r²SCAN+rVV10": 12.2, "r²SCAN": 11.1, "PBEsol": 13.8, "LDA": 15.4}, {"member": "Y", "r²SCAN+rVV10": 14.1, "r²SCAN": 13.2, "PBEsol": 16.0, "LDA": 17.2}, {"member": "La", "r²SCAN+rVV10": 12.1, "r²SCAN": 11.5, "PBEsol": 14.1, "LDA": 14.8}, {"member": "Ga", "r²SCAN+rVV10": 10.5, "r²SCAN": 9.7, "PBEsol": 11.4, "LDA": 12.4}], "agreement": {"margin": 0.15, "all methods": {"on_each_member's_sign": {"agree": 4, "disagree": 0}, "on_each_pair's_order": {"agree": 5, "disagree": 1}}, "r²SCAN against r²SCAN+rVV10": {"on_each_member's_sign": {"agree": 4, "disagree": 0}, "on_each_pair's_order": {"agree": 5, "disagree": 0, "too_close_to_tell": 1}, "mean_difference": -0.85, "mean_absolute_difference_as_percent_of_the_mean_size": 7.0, "mean_absolute_difference_in_changes_between_members_as_percent_of_their_mean_size": 14.7}, "PBEsol against r²SCAN+rVV10": {"on_each_member's_sign": {"agree": 4, "disagree": 0}, "on_each_pair's_order": {"agree": 5, "disagree": 0, "too_close_to_tell": 1}, "mean_difference": 1.6, "mean_absolute_difference_as_percent_of_the_mean_size": 13.1, "mean_absolute_difference_in_changes_between_members_as_percent_of_their_mean_size": 33.0}, "LDA against r²SCAN+rVV10": {"on_each_member's_sign": {"agree": 4, "disagree": 0}, "on_each_pair's_order": {"agree": 5, "disagree": 0, "too_close_to_tell": 1}, "mean_difference": 2.73, "mean_absolute_difference_as_percent_of_the_mean_size": 22.3, "mean_absolute_difference_in_changes_between_members_as_percent_of_their_mean_size": 39.4}}}, {"quantity": "the wurtzite phase's C33, in GPa", "methods_and_checks": ["DFT, for one domain at 0 K, from structures that the learned potential PET-MAD proposed. Each functional has its own relaxations. Against measurements, the stiffness of stress-free cells in r²SCAN+rVV10 had errors of −16 to +14% (19 values) in AlN and its alloys."], "members": [{"member": "B", "r²SCAN+rVV10": 269.0, "r²SCAN": 272.0, "PBEsol": 244.0, "LDA": 250.0}, {"member": "Y", "r²SCAN+rVV10": 243.0, "r²SCAN": 244.0, "PBEsol": 220.0, "LDA": 227.0}, {"member": "La", "r²SCAN+rVV10": 248.0, "r²SCAN": 247.0, "PBEsol": 225.0, "LDA": 236.0}, {"member": "Ga", "r²SCAN+rVV10": 281.0, "r²SCAN": 282.0, "PBEsol": 259.0, "LDA": 267.0}], "agreement": {"margin": 1.5, "all methods": {"on_each_member's_sign": {"agree": 4, "disagree": 0}, "on_each_pair's_order": {"agree": 6, "disagree": 0}}, "r²SCAN against r²SCAN+rVV10": {"on_each_member's_sign": {"agree": 4, "disagree": 0}, "on_each_pair's_order": {"agree": 6, "disagree": 0}, "mean_difference": 1.0, "mean_absolute_difference_as_percent_of_the_mean_size": 0.6, "mean_absolute_difference_in_changes_between_members_as_percent_of_their_mean_size": 8.9}, "PBEsol against r²SCAN+rVV10": {"on_each_member's_sign": {"agree": 4, "disagree": 0}, "on_each_pair's_order": {"agree": 6, "disagree": 0}, "mean_difference": -23.2, "mean_absolute_difference_as_percent_of_the_mean_size": 8.9, "mean_absolute_difference_in_changes_between_members_as_percent_of_their_mean_size": 6.7}, "LDA against r²SCAN+rVV10": {"on_each_member's_sign": {"agree": 4, "disagree": 0}, "on_each_pair's_order": {"agree": 6, "disagree": 0}, "mean_difference": -15.2, "mean_absolute_difference_as_percent_of_the_mean_size": 5.9, "mean_absolute_difference_in_changes_between_members_as_percent_of_their_mean_size": 17.0}}}]}